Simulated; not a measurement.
{"formula": "Mn3Fe", "space_group": "Cmcm", "property": "plasma frequency and Fermi velocity", "method": {"name": "r²SCAN", "program": "The DFT code and BoltzTraP2 26.3.1", "known_error": "In our tests on 28 metals, its plasma frequencies missed the measured ones by 13% in the median and were mostly too high, most of all in the magnets Fe and FeSn, at 1.7 and 2.6 times the measured."}, "notes": ["BoltzTraP2 interpolated the bands from 869 irreducible k-points. The sums over the Fermi surface are at 300 K, without spin–orbit coupling. The plasma frequency is Drude's, unscreened. All electrons are taken to have one mean free path λ, which isn't calculated. Correlations that make electrons heavier are left out.", "These are the figures of the magnetic order that is given, and can change much with that order.", "The remaining notes are on the crystal's structure and ground state.", "r²SCAN puts the magnetic metals Cr, Fe and Co too low in energy beside many of their compounds, so one that has been made can seem unstable, most of all where that element is among its competing phases.", "A non-collinear magnetic order, of which none was calculated, may be lower.", "r²SCAN can give a metal moments that are too large, or that the real one lacks, and can choose the wrong order.", "r²SCAN's large moments on Mn made several metals' volumes over 5% too large in our tests."], "structure": {"cell": {"a": 5.525, "b": 8.753, "c": 4.334}, "sites": [["Mn", "4c", 0, 0.1577, 0.25], ["Mn", "8g", 0.2475, 0.8999, 0.25], ["Fe", "4c", 0, 0.6404, 0.25]], "relaxed_in": "r²SCAN", "starting_structure": "a calculated one from the Open Quantum Materials Database"}, "values": {"plasma_frequency_eV": 3.01, "rms_fermi_velocity_1e5_m_per_s": 2.74, "resistivity_times_mean_free_path_1e-16_ohm_m2": 17.1, "lowest_plasma_frequency_eV": 2.43, "highest_plasma_frequency_eV": 3.84, "resistivity_times_mean_free_path_along_best_axis_1e-16_ohm_m2": 11.1, "resistivity_times_mean_free_path_along_worst_axis_1e-16_ohm_m2": 24.1, "spin_polarisation_of_current_percent": 42}, "ground_state": {"method": "r²SCAN", "program": "dft", "energy_above_hull_meV_per_atom": 84, "magnetic_order": "ferrimagnetic"}, "notes_on_the_results": {"notes": ["The plasma frequency is 3.84 eV along c, 2.56 along b and 2.43 along a, with a root mean square of 3.01.", "The resistivity times λ is 11.1 × 10⁻¹⁶ Ω m² along c, 22.7 along a and 24.1 along b, with a harmonic mean of 17.1.", "The mean plasma frequency is 2.54 eV for the majority spin and 1.61 eV for the minority spin, which add in squares. In these sums the two spins have 0.22 and 0.39 states per eV and atom, with root-mean-square velocities of 3.85 and 1.84 × 10⁵ m/s. With one relaxation time, the current's spin polarisation is 42%, in favour of the majority spin.", "The remaining notes are on the crystal's structure and ground state.", "The crystal's relaxation began in space group P6_3/mmc with 8 atoms in the primitive cell, and didn't keep that symmetry.", "Another structure of this formula, one built by analogy with a form of FeNi₃, in space group P4/mmm, lies 34 meV per atom below the crystal."]}, "run_times": {"this_property": ["r²SCAN single point with band energies, 6 runs (8 atoms, 864 k-points, spin-polarised): from 20 s (bands at 320 k-points) to 28 s (bands at 434 k-points) on 16 vCPUs (AMD EPYC), summing to 2.4 min.", "BoltzTraP2, band interpolation and Boltzmann transport, 3 runs (8 atoms): from 8 s (16 bands, 135 irreducible k-points) to 13 s (17 bands, 869 irreducible k-points) on 4 vCPUs (AMD EPYC), summing to 30 s.", "Together these used 41 vCPU-minutes."]}}